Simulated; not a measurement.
{"formula": "V5S4", "space_group": "I4/m", "property": "dilute substitutional solute", "of": {"solute": "Cu"}, "method": {"name": "r²SCAN supercell, relaxed in a fixed cell and corrected for its strain", "program": "dft", "known_error": "In pure non-magnetic metals, plain r²SCAN missed 22 measured heats of solution by 0.13 eV on average and up to 0.5, 32 changes of volume by 0.6 Å³ and up to 3.8, with transition metals' the worst, and 18 bindings with a vacancy by 0.07 eV and up to 0.2, and all three heats at saturation were 0.3 to 0.7 eV too high; no compound was checked; no magnet was checked in this functional."}, "notes": ["One atom of Cu took the place of one of S or V in an antiferromagnetic supercell of 54 atoms that repeats every 9.6 Å, and the atoms were relaxed in the fixed cell. Each of three unlike sites was calculated.", "An element's sites are numbered in the order in which the structure lists them.", "The remaining notes are on the crystal's structure and ground state.", "r²SCAN can give a metal moments that are too large, or that the real one lacks, and can choose the wrong order."], "values": {"replaces": "S", "heat_of_solution_from_its_element_eV": 1.33, "chemical_potential_of_the_replaced_atom_for_that_heat_from_its_element_eV": -2.64, "heat_of_solution_at_saturation_eV": 1.33, "change_of_volume_Å3_per_solute_atom": 1.2}, "structure": {"cell": {"a": 9.061, "c": 3.248}, "sites": [["V", "2a", 0, 0, 0], ["V", "8h", 0.3017, 0.3799, 0], ["S", "8h", 0.0641, 0.2697, 0]], "relaxed_in": "r²SCAN", "starting_structure": "a measured one from the Crystallography Open Database"}, "ground_state": {"method": "r²SCAN", "program": "dft", "energy_above_hull_meV_per_atom": 96, "magnetic_order": "antiferromagnetic"}, "notes_on_the_results": {"notes": ["Its heat of solution on S is 1.33 eV, counted from fcc Cu (space group Fm-3m). By these energies the host lies above a mixture of other phases, and so can't grow in equilibrium. The conditions that those would set stand in for its growth, with a chemical potential, counted from the element at 0 K, of −2.64 eV for S. The heat would be 1.69 eV on V2 and 1.72 eV on V1. None of the compounds of Cu that were calculated would form first in that growth, so the heat at saturation is the same. The higher the heat at saturation, the less dissolves. The host lies 96 meV per atom above its competing phases of other formulas, and is taken as level with them for the chemical potentials, which is a convention: setting them by the host and some of those phases could move a heat by many times that much.", "With the Cu on S, relaxing moves the nearest atoms: 6 V by between 0.05 Å inwards and 0.15 Å outwards. The Cu ends 0.17 Å off the site, and as nearest neighbours has 6 V at 2.50 to 2.62 Å. By the cell's stress and the host's bulk modulus, each atom of Cu would swell the crystal by 1.2 Å³, or 8% of a mean atom's volume. The Cu itself has next to no moment. The cell has a net moment of 0.54 μB.", "On V2 the Cu would change the volume by +9.6 Å³, and has 5 S at 2.34 to 2.52 Å and 2 V at 2.69 Å. On V1 it would change the volume by +7.4 Å³, and has 4 S at 2.58 Å and 8 V at 2.64 Å.", "No site between the atoms was calculated. Each cell was relaxed again after the Cu had been pushed 0.3 Å off its place, so that no symmetry could hold it. That gained no more than 0.02 eV. A lower form may still have been missed. Zero-point motion and the entropy of vibrations are left out."]}, "run_times": {"this_property": ["Choice of a supercell: 3 s on 16 vCPUs (Intel Xeon).", "r²SCAN single point (18 atoms, 630 k-points, spin-polarised): 46 s on 16 vCPUs (AMD EPYC).", "r²SCAN single point, 11 runs (spin-polarised): from 45 s (54 atoms, 3×3×3 k-mesh) to 8.7 min (54 atoms, 210 k-points) on 16 vCPUs (AMD EPYC), summing to 30 min.", "r²SCAN relaxation in a fixed cell, 9 runs (54 atoms, 3×3×3 k-mesh, spin-polarised): from 70 s (5 steps) to 3.0 min (8 steps) on 16 vCPUs (AMD EPYC), summing to 20 min.", "Together these used 14 vCPU-hours.", "Its runs, timed or not, include those on the perfect crystal, but not any shared ones behind its elements' energies and its competing phases."]}}